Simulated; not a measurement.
{"formula": "Ni2O3", "space_group": "Ia-3", "property": "band gap", "method": {"name": "HSE06, without phonons or spin–orbit coupling", "program": "dft", "known_error": "In our tests HSE06 and r²SCAN disagreed on which magnets are half-metals, as on Co₂MnSi and Co₂FeSi, and we have no test of one spin's gap against measurement."}, "notes": ["HSE06 exaggerates a metal's splitting of the spins, and can make a half-metal of one that really has no such gap, or no moments.", "The calculation keeps the crystal's symmetry, so it could miss a gap that needs orbitals or charges to order, or atoms to pair.", "The remaining notes are on the crystal's structure and ground state.", "r²SCAN+U can choose the wrong magnetic order, or give one to a crystal that really has none."], "caution": "The crystal's structure or ground state is in some doubt; see the notes after the results.", "values": {"band_gap_eV": 0.0, "gap_of_one_spin_eV": 3.71, "sizes_of_the_largest_moments_within_atomic_spheres_μB": {"Ni": 1.22}}, "structure": {"cell": {"a": 9.108}, "sites": [["Ni", "8a", 0, 0, 0], ["Ni", "24d", 0.2865, 0, 0.25], ["O", "48e", 0.0886, 0.1341, 0.6414]], "relaxed_in": "r²SCAN+U (U = 2.4 eV on Ni)", "starting_structure": "a guess, made by putting other elements into another crystal's structure, and relaxing or resizing it with learned potentials"}, "ground_state": {"method": "r²SCAN+U", "program": "dft", "energy_above_hull_meV_per_atom": 81, "band_gap_eV": 0.0, "magnetic_order": "ferromagnetic"}, "notes_on_the_results": {"notes": ["It is a half-metal in HSE06: the minority spin has a gap of 3.71 eV, with the Fermi level about 1.4 eV above the gap's lower edge.", "In r²SCAN+U it is a half-metal too.", "The remaining notes are on the crystal's structure and ground state.", "Another structure of this formula, one built by analogy with a form of Fe₂O₃, in space group R-3c, lies 25 meV per atom below the crystal.", "The Ni ions lie on a symmetry axis and, by a rough count from the net moment, may have their d level partly filled, and no run started from a Jahn–Teller distortion that alternates from ion to ion. So r²SCAN+U could have missed a gap that needs such a distortion, or an order of the orbitals or charges.", "The crystal comes out as a metal with its U, which suits insulators: a U favours moments, and an order of charges or orbitals that would open a gap can be missed."]}, "run_times": {"this_property": ["HSE06 single point with band energies, 2 runs (40 atoms, 32 k-points, bands at 4 k-points, spin-polarised): 2.0 to 2.1 min each on 32 vCPUs (AMD EPYC).", "PBEsol+U single point, 6 runs (40 atoms, 2×2×2 k-mesh, spin-polarised): 12 to 25 s each on 4 vCPUs (AMD EPYC), summing to 1.9 min.", "PBEsol+U search for the lowest filling of the orbitals (40 atoms, 2×2×2 k-mesh, spin-polarised, light settings): 10 min on 4 vCPUs (AMD EPYC).", "Together these used 3.0 vCPU-hours."]}}